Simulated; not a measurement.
{"formula": "BaHgGeSe4", "space_group": "Ama2", "property": "spin–orbit splittings at the band edges", "method": {"name": "r²SCAN with spin–orbit coupling", "program": "dft", "known_error": "In our tests on 11 semiconductors with no atom heavier than tellurium, r²SCAN's split-off energies were typically 5% under the measured ones (in Carrier and Wei, arXiv:cond-mat/0403409), while its gaps are usually too narrow, and its spin splittings have had only one test against measurement (Sakano et al., arXiv:1205.3005)."}, "notes": ["The bands, and so the gap, were made self-consistent with spin–orbit coupling, with no atom moved.", "Coordinates of k are in the reciprocal axes of the conventional cell.", "The remaining notes are on the crystal's structure and ground state.", "The gap in r²SCAN+rVV10 is typically 20 to 30% too narrow, by our tests."], "structure": {"cell": {"a": 11.247, "b": 11.048, "c": 6.732}, "sites": [["Ba", "4a", 0, 0, 0], ["Hg", "4b", 0.25, 0.1703, 0.4333], ["Ge", "4b", 0.25, 0.2837, 0.9789], ["Se", "4b", 0.25, 0.0985, 0.7939], ["Se", "4b", 0.25, 0.4383, 0.745], ["Se", "8c", 0.0826, 0.2721, 0.1927]], "relaxed_in": "r²SCAN+rVV10", "starting_structure": "a measured one from the Crystallography Open Database"}, "values": {"r²SCAN_gap_without_the_coupling_eV": 1.58, "r²SCAN_gap_with_the_coupling_eV": 1.55, "valence_top_at": "zone-boundary point k = (0, 1, 0)", "conduction_bottom_at": "zone-boundary point k = (0, 1, 0)", "valence_spin_splitting_meV": 0, "valence_spin_splitting_coefficient_α_eV_Å": 0.09, "conduction_spin_splitting_meV": 0, "conduction_spin_splitting_coefficient_α_eV_Å": 0.14}, "measured": ["Measured: band gap 2.49 eV (orthorhombic).", "Measured: band gap 2.49 eV (powder)."], "ground_state": {"method": "r²SCAN+rVV10", "program": "dft", "energy_above_hull_meV_per_atom": 0, "magnetic_order": "none"}, "notes_on_the_results": {"notes": ["Without the coupling, neither edge is a threefold level that lies clear of the other bands, so no split-off energy is given.", "Spins at the valence edge: the band's two branches lie within 1 meV of each other. Near the zone-boundary point k = (0, 1, 0) they part by 2αk, with a linear coefficient α of 0.09 eV Å along [0 1 0], under 0.05 along [1 0 0], and next to nothing at right angles to both. The spins mix Rashba's pattern with Dresselhaus's. Their component along any one axis makes up at most 89% of their squared length, with each direction of k weighted by its splitting squared. Rashba's pattern makes up 81% of the spins' squared length, with the same weights.", "Spins at the conduction edge: the band's two branches lie within 1 meV of each other. Near the zone-boundary point k = (0, 1, 0) they part by 2αk, with a linear coefficient α of 0.14 eV Å along [0 1 0] and next to nothing across it. The spins keep mostly to one axis, along [1 0 0]. Their component along it makes up 93% of their squared length, with each direction of k weighted by its splitting squared. Rashba's pattern makes up 75% of the spins' squared length, with the same weights."]}, "run_times": {"this_property": ["r²SCAN single point, 2 runs (14 atoms): 19 s (24 k-points) and 91 s (108 k-points) on 4 vCPUs (AMD EPYC).", "r²SCAN single point with band energies (14 atoms, 24 k-points, bands at 44 k-points): 22 s on 16 vCPUs (AMD EPYC).", "r²SCAN single point with band energies (14 atoms, 24 k-points, bands at 9 k-points): 31 s on 4 vCPUs (AMD EPYC).", "r²SCAN+SOC single point with band energies (14 atoms, 24 k-points, with a search for the band edges over many further k-points): 2.1 min on 16 vCPUs (AMD EPYC).", "Together these used 49 vCPU-minutes."]}}